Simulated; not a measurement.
{"formula": "BaAu2Al3", "space_group": "C2/m", "property": "Mössbauer parameters", "of": {"nucleus": "197Au"}, "method": {"name": "r²SCAN", "program": "dft", "known_error": "Those of linear gold(I) were 11 to 38% too small, and those of square-planar gold(III) up to 1.9 mm/s off, most of all where the measured one is near zero."}, "notes": ["Spin–orbit coupling is left out, which can move the gradients at and beside Au. In our tests it moved some heavy elements' by next to nothing, and Bi's in Bi₂Se₃ by over half.", "The line was fitted to shifts from −1.47 to +2.45 mm/s, so one outside that range may be further off."], "caution": "Some of these results are doubtful; see the notes after them.", "structure": {"cell": {"a": 17.876, "b": 4.289, "c": 10.769, "beta": 101.79}, "sites": [["Ba", "2a", 0, 0, 0], ["Ba", "4i", 0.1448, 0, 0.7145], ["Au", "4i", 0.2035, 0, 0.1413], ["Au", "4i", 0.3507, 0, 0.5378], ["Au", "4i", 0.5019, 0, 0.2497], ["Al", "2d", 0, 0.5, 0.5], ["Al", "4i", 0.0554, 0, 0.3758], ["Al", "4i", 0.2168, 0, 0.3953], ["Al", "4i", 0.3054, 0, 0.0017], ["Al", "4i", 0.3596, 0, 0.7835]], "relaxed_in": "r²SCAN", "starting_structure": "a calculated one from the Alexandria database"}, "values": {"sites": {"Au1": {"isomer_shift_mm_per_s": null, "quadrupole_splitting_mm_per_s": 2.07, "Vzz_1e21_V_per_m2": 19.0, "asymmetry": 0.4, "Vzz_axis": "at 70° to its shortest bond (to Al)"}, "Au2": {"isomer_shift_mm_per_s": null, "quadrupole_splitting_mm_per_s": -0.5, "Vzz_1e21_V_per_m2": -4.66, "asymmetry": 0.3, "Vzz_axis": "along b"}, "Au3": {"isomer_shift_mm_per_s": null, "quadrupole_splitting_mm_per_s": -1.25, "Vzz_1e21_V_per_m2": -11.4, "asymmetry": 0.49, "Vzz_axis": "at 35° to its shortest bond (to Al)"}}}, "ground_state": {"method": "r²SCAN", "program": "dft", "energy_above_hull_meV_per_atom": 43, "magnetic_order": "none"}, "notes_on_the_results": {"notes": ["The parameters are for atoms at rest. Velocities are for the γ ray of 77.3 keV. The splitting has the sign of eQVzz, for the ground level's tabulated quadrupole moment Q of +547 mb (Stone, IAEA, INDC(NDS)-0833, 2021). A site's number counts its element's sites in the structure's order.", "At Au1 the isomer shift comes out as +5.10 mm/s.", "At Au2 the isomer shift comes out as +4.96 mm/s.", "At Au2, a coarser mesh of k-points changes the quadrupole splitting by 0.03 mm/s.", "At Au3 the isomer shift comes out as +5.68 mm/s.", "By Löwdin's projections in the DFT code, Au1's d orbitals hold 9.56 electrons, and dxy + dx²−y² − (dxz + dyz)/2 − dz² is −0.08, with z along the axis of Vzz; Au2's d orbitals hold 9.54 electrons, and dxy + dx²−y² − (dxz + dyz)/2 − dz² is +0.02, with z along the axis of Vzz; Au3's d orbitals hold 9.60 electrons, and dxy + dx²−y² − (dxz + dyz)/2 − dz² is +0.02, with z along the axis of Vzz. These counts move charge from anions to cations, so they compare only between sites with like neighbours, and to about 0.03 electron. A positive imbalance makes Vzz more positive, but uneven p orbitals, which aren't counted, often outweigh it.", "The isomer shift is against a source in Pt, from the density at the nucleus by a straight line that is fitted to the measured shifts of 12 sites. It misses those by nearly a fifth of their range, so the shift isn't given as a value."]}, "run_times": {"this_property": ["r²SCAN single point with electric field gradients (18 atoms, 480 k-points): 48 s on 16 vCPUs (Intel Xeon).", "r²SCAN single point with electric field gradients on a coarser k-mesh as a check (18 atoms, 240 k-points): 95 s on 4 vCPUs (Intel Xeon).", "r²SCAN single point (18 atoms, 240 k-points): 20 s on 16 vCPUs (AMD EPYC).", "Together these used 24 vCPU-minutes."]}}